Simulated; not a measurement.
{"series": "Zn adatoms at an A step (with a square microfacet) of metals' close-packed faces", "what_changes": "the substrate's metal", "about": "These values are gathered from the members' own records, and the series may have further members that aren't given here. A pair of members is compared in the methods that have both. The methods disagree on it if two put it in opposite orders, each by more than any stated margin, and it's otherwise too close to tell if one is within that margin. Signs are counted likewise. A percentage is null where the mean size is within the margin. Agreement between methods doesn't show that they're right.", "quantities": [{"quantity": "barrier for hopping along the step's foot, in eV", "methods_and_checks": ["Plane-wave PAW in the DFT code. Sites and paths were searched on a learned potential that was corrected to each member's first method, and were converged in every semilocal one, while any hybrid's values are single points. The steps lie only four to six rows apart, and wider terraces weren't tried. That, the slab's thinness and its k-mesh can each move a small value by a large part of itself. A barrier for hopping is the highest saddle on the lowest route that was found from the adatom's lowest site to a copy of it, less that site's energy. Against 5 measured barriers along steps, r²SCAN+rVV10's median error is 35% (0.27 eV), and against 10 measured Ehrlich–Schwoebel barriers it is 0.15 eV (120% of their mean size), with 0.68 eV the worst. PBEsol's are 39% and 136%, and RPBE's 30% and 98%. Always guessing the median measured value would err by 18% and 0.05 eV (44%), so both miss our marks. It was noticed afterwards that one measured descent probably counts from a trap at the step's brink. Counted so, r²SCAN+rVV10's median error falls to 0.10 eV (85%), which still misses. Real steps have kinks, at which descent can be easier."], "members": [{"member": "Mg(0001)", "r²SCAN+rVV10": 0.425, "PBEsol": 0.38, "RPBE": 0.293}, {"member": "Al(111)", "r²SCAN+rVV10": 0.389, "PBEsol": 0.336, "RPBE": 0.262}, {"member": "Ti(0001)", "note": "Its own record lists a doubt.", "PBEsol": 0.308, "r²SCAN+rVV10": 0.315, "RPBE": 0.246}, {"member": "Co(0001)", "RPBE": 0.204, "r²SCAN+rVV10": 0.155}, {"member": "fcc Co(111)", "RPBE": 0.216, "r²SCAN+rVV10": 0.271}, {"member": "Ni(111)", "RPBE": 0.251, "r²SCAN+rVV10": 0.317}, {"member": "Cu(111)", "r²SCAN+rVV10": 0.28, "PBEsol": 0.278, "RPBE": 0.209}, {"member": "Zn(0001)", "r²SCAN+rVV10": 0.213, "PBEsol": 0.205, "RPBE": 0.139}, {"member": "Zr(0001)", "note": "Its own record lists a doubt.", "PBEsol": 0.394, "r²SCAN+rVV10": 0.402, "RPBE": 0.353}, {"member": "Ru(0001)", "note": "Its own record lists a doubt.", "PBEsol": 0.484, "r²SCAN+rVV10": 0.487, "RPBE": 0.396}, {"member": "Rh(111)", "note": "Its own record lists a doubt.", "PBEsol": 0.477, "r²SCAN+rVV10": 0.475, "RPBE": 0.398}, {"member": "Pd(111)", "note": "Its own record lists a doubt.", "PBEsol": 0.468, "r²SCAN+rVV10": 0.444, "RPBE": 0.389}, {"member": "Ag(111)", "note": "Its own record lists a doubt.", "r²SCAN+rVV10": 0.308, "PBEsol": 0.332, "RPBE": 0.227}, {"member": "Hf(0001)", "note": "Its own record lists a doubt.", "PBEsol": 0.416, "r²SCAN+rVV10": 0.439, "RPBE": 0.358}, {"member": "Re(0001)", "r²SCAN+rVV10": 0.528, "PBEsol": 0.512, "RPBE": 0.414}, {"member": "Os(0001)", "r²SCAN+rVV10": 0.6, "PBEsol": 0.59, "RPBE": 0.479}, {"member": "Ir(111)", "r²SCAN+rVV10": 0.647, "PBEsol": 0.632, "RPBE": 0.53}, {"member": "Au(111)", "r²SCAN+rVV10": 0.539, "PBEsol": 0.548, "RPBE": 0.458}], "agreement": {"margin": 0.02, "RPBE against r²SCAN+rVV10": {"on_each_member's_sign": {"agree": 18, "disagree": 0}, "on_each_pair's_order": {"agree": 130, "disagree": 2, "too_close_to_tell": 21}, "mean_difference": -0.0784, "mean_absolute_difference_as_percent_of_the_mean_size": 20.9, "mean_absolute_difference_in_changes_between_members_as_percent_of_their_mean_size": 27.0}, "PBEsol against r²SCAN+rVV10": {"on_each_member's_sign": {"agree": 15, "disagree": 0}, "on_each_pair's_order": {"agree": 94, "disagree": 0, "too_close_to_tell": 11}, "mean_difference": -0.00873, "mean_absolute_difference_as_percent_of_the_mean_size": 3.8, "mean_absolute_difference_in_changes_between_members_as_percent_of_their_mean_size": 16.7}}}, {"quantity": "Ehrlich–Schwoebel barrier, by a hop, in eV", "methods_and_checks": ["Plane-wave PAW in the DFT code. Sites and paths were searched on a learned potential that was corrected to each member's first method, and were converged in every semilocal one, while any hybrid's values are single points. The steps lie only four to six rows apart, and wider terraces weren't tried. That, the slab's thinness and its k-mesh can each move a small value by a large part of itself. An Ehrlich–Schwoebel barrier is the descent's saddle less that of the terrace's hop. Against 5 measured barriers along steps, r²SCAN+rVV10's median error is 35% (0.27 eV), and against 10 measured Ehrlich–Schwoebel barriers it is 0.15 eV (120% of their mean size), with 0.68 eV the worst. PBEsol's are 39% and 136%, and RPBE's 30% and 98%. Always guessing the median measured value would err by 18% and 0.05 eV (44%), so both miss our marks. It was noticed afterwards that one measured descent probably counts from a trap at the step's brink. Counted so, r²SCAN+rVV10's median error falls to 0.10 eV (85%), which still misses. Real steps have kinks, at which descent can be easier."], "members": [{"member": "Mg(0001)", "r²SCAN+rVV10": 0.036, "PBEsol": 0.046, "RPBE": -0.007}, {"member": "Al(111)", "r²SCAN+rVV10": 0.077, "PBEsol": 0.104, "RPBE": 0.034}, {"member": "Ti(0001)", "note": "Its own record lists a doubt.", "PBEsol": 0.738, "r²SCAN+rVV10": 0.611, "RPBE": 0.443}, {"member": "Co(0001)", "RPBE": 0.207, "r²SCAN+rVV10": 0.42}, {"member": "fcc Co(111)", "RPBE": 0.24, "r²SCAN+rVV10": 0.511}, {"member": "Ni(111)", "RPBE": 0.174, "r²SCAN+rVV10": 0.288}, {"member": "Cu(111)", "r²SCAN+rVV10": 0.236, "PBEsol": 0.222, "RPBE": 0.092}, {"member": "Zn(0001)", "r²SCAN+rVV10": 0.077, "PBEsol": 0.039}, {"member": "Zr(0001)", "note": "Its own record lists a doubt.", "PBEsol": 0.59, "r²SCAN+rVV10": 0.56, "RPBE": 0.427}, {"member": "Ru(0001)", "note": "Its own record lists a doubt.", "PBEsol": 0.221, "r²SCAN+rVV10": 0.264, "RPBE": 0.12}, {"member": "Rh(111)", "note": "Its own record lists a doubt.", "PBEsol": 0.208, "r²SCAN+rVV10": 0.244, "RPBE": 0.119}, {"member": "Pd(111)", "note": "Its own record lists a doubt.", "PBEsol": 0.285, "r²SCAN+rVV10": 0.351, "RPBE": 0.196}, {"member": "Ag(111)", "note": "Its own record lists a doubt.", "r²SCAN+rVV10": 0.115, "PBEsol": 0.132, "RPBE": 0.003}, {"member": "Hf(0001)", "note": "Its own record lists a doubt.", "PBEsol": 0.554, "r²SCAN+rVV10": 0.566, "RPBE": 0.43}, {"member": "Re(0001)", "PBEsol": 0.154, "RPBE": 0.048}, {"member": "Os(0001)", "r²SCAN+rVV10": -0.011, "RPBE": -0.098}, {"member": "Ir(111)", "r²SCAN+rVV10": -0.048, "PBEsol": -0.088, "RPBE": -0.116}, {"member": "Au(111)", "r²SCAN+rVV10": -0.064, "PBEsol": -0.038, "RPBE": -0.122}]}, {"quantity": "Ehrlich–Schwoebel barrier, by exchange, in eV", "methods_and_checks": ["Plane-wave PAW in the DFT code. Sites and paths were searched on a learned potential that was corrected to each member's first method, and were converged in every semilocal one, while any hybrid's values are single points. The steps lie only four to six rows apart, and wider terraces weren't tried. That, the slab's thinness and its k-mesh can each move a small value by a large part of itself. An Ehrlich–Schwoebel barrier is the descent's saddle less that of the terrace's hop. Against 5 measured barriers along steps, r²SCAN+rVV10's median error is 35% (0.27 eV), and against 10 measured Ehrlich–Schwoebel barriers it is 0.15 eV (120% of their mean size), with 0.68 eV the worst. PBEsol's are 39% and 136%, and RPBE's 30% and 98%. Always guessing the median measured value would err by 18% and 0.05 eV (44%), so both miss our marks. It was noticed afterwards that one measured descent probably counts from a trap at the step's brink. Counted so, r²SCAN+rVV10's median error falls to 0.10 eV (85%), which still misses. Real steps have kinks, at which descent can be easier."], "members": [{"member": "Mg(0001)", "r²SCAN+rVV10": 0.005, "PBEsol": 0.006, "RPBE": 0.003}, {"member": "Al(111)", "r²SCAN+rVV10": -0.066, "PBEsol": -0.068, "RPBE": -0.013}, {"member": "Ti(0001)", "note": "Its own record lists a doubt.", "PBEsol": 0.322, "r²SCAN+rVV10": 0.163, "RPBE": 0.428}, {"member": "Co(0001)", "RPBE": 0.634, "r²SCAN+rVV10": 0.441}, {"member": "fcc Co(111)", "RPBE": 0.566, "r²SCAN+rVV10": 0.558}, {"member": "Ni(111)", "RPBE": 0.55, "r²SCAN+rVV10": 0.601}, {"member": "Cu(111)", "r²SCAN+rVV10": 0.324, "PBEsol": 0.334, "RPBE": 0.313}, {"member": "Zn(0001)", "r²SCAN+rVV10": 0.105, "PBEsol": 0.056}, {"member": "Zr(0001)", "note": "Its own record lists a doubt.", "PBEsol": 0.179, "r²SCAN+rVV10": 0.216, "RPBE": 0.391}, {"member": "Rh(111)", "note": "Its own record lists a doubt.", "PBEsol": 0.725, "r²SCAN+rVV10": 0.661, "RPBE": 0.652}, {"member": "Pd(111)", "note": "Its own record lists a doubt.", "PBEsol": 0.339, "r²SCAN+rVV10": 0.288, "RPBE": 0.279}, {"member": "Ag(111)", "note": "Its own record lists a doubt.", "r²SCAN+rVV10": 0.142, "PBEsol": 0.184, "RPBE": 0.14}, {"member": "Hf(0001)", "note": "Its own record lists a doubt.", "PBEsol": 0.715, "r²SCAN+rVV10": 0.779, "RPBE": 0.874}, {"member": "Re(0001)", "PBEsol": 0.753, "RPBE": 0.757}, {"member": "Au(111)", "r²SCAN+rVV10": -0.17, "PBEsol": -0.103, "RPBE": -0.149}]}, {"quantity": "energy at the step's foot, from the terrace, in eV", "methods_and_checks": ["Plane-wave PAW in the DFT code. Sites and paths were searched on a learned potential that was corrected to each member's first method, and were converged in every semilocal one, while any hybrid's values are single points. The steps lie only four to six rows apart, and wider terraces weren't tried. That, the slab's thinness and its k-mesh can each move a small value by a large part of itself. It is negative where the step's foot binds the adatom more strongly than the terrace does. It wasn't checked against measurements."], "members": [{"member": "Mg(0001)", "r²SCAN+rVV10": -0.884, "PBEsol": -0.812, "RPBE": -0.613}, {"member": "Al(111)", "r²SCAN+rVV10": -0.816, "PBEsol": -0.721, "RPBE": -0.507}, {"member": "Ti(0001)", "note": "Its own record lists a doubt.", "PBEsol": -0.381, "r²SCAN+rVV10": -0.559, "RPBE": -0.373}, {"member": "Co(0001)", "RPBE": -0.393, "r²SCAN+rVV10": -0.416}, {"member": "fcc Co(111)", "RPBE": -0.42, "r²SCAN+rVV10": -0.399}, {"member": "Ni(111)", "RPBE": -0.582, "r²SCAN+rVV10": -0.761}, {"member": "Cu(111)", "r²SCAN+rVV10": -0.562, "PBEsol": -0.554, "RPBE": -0.372}, {"member": "Zn(0001)", "r²SCAN+rVV10": -0.899, "PBEsol": -0.854}, {"member": "Zr(0001)", "note": "Its own record lists a doubt.", "PBEsol": -0.515, "r²SCAN+rVV10": -0.577, "RPBE": -0.404}, {"member": "Ru(0001)", "note": "Its own record lists a doubt.", "PBEsol": -0.885, "r²SCAN+rVV10": -0.894, "RPBE": -0.716}, {"member": "Rh(111)", "note": "Its own record lists a doubt.", "PBEsol": -0.909, "r²SCAN+rVV10": -0.935, "RPBE": -0.718}, {"member": "Pd(111)", "note": "Its own record lists a doubt.", "PBEsol": -0.826, "r²SCAN+rVV10": -0.829, "RPBE": -0.645}, {"member": "Ag(111)", "note": "Its own record lists a doubt.", "r²SCAN+rVV10": -0.528, "PBEsol": -0.518, "RPBE": -0.325}, {"member": "Hf(0001)", "note": "Its own record lists a doubt.", "PBEsol": -0.464, "r²SCAN+rVV10": -0.492, "RPBE": -0.334}, {"member": "Re(0001)", "RPBE": -0.549}, {"member": "Os(0001)"}, {"member": "Ir(111)", "r²SCAN+rVV10": -1.158, "PBEsol": -1.123, "RPBE": -0.914}, {"member": "Au(111)", "r²SCAN+rVV10": -0.768, "PBEsol": -0.715, "RPBE": -0.554}]}, {"quantity": "adsorption energy at the step's foot, in eV", "methods_and_checks": ["Plane-wave PAW in the DFT code. Sites and paths were searched on a learned potential that was corrected to each member's first method, and were converged in every semilocal one, while any hybrid's values are single points. The steps lie only four to six rows apart, and wider terraces weren't tried. That, the slab's thinness and its k-mesh can each move a small value by a large part of itself. An adsorption energy is from the clean slab and the free atom, and is negative where the atom binds. Against 26 measured adsorption energies of metal atoms, nearly all on metals, r²SCAN+rVV10's median error is 26% (0.53 eV; always guessing the measured median gives 15%), and it binds too strongly in 21. That misses our mark of 10%."], "members": [{"member": "Mg(0001)", "r²SCAN+rVV10": -1.481, "PBEsol": -1.425, "RPBE": -0.814}, {"member": "Al(111)", "r²SCAN+rVV10": -1.684, "PBEsol": -1.607, "RPBE": -0.87}, {"member": "Ti(0001)", "note": "Its own record lists a doubt.", "PBEsol": -2.243, "r²SCAN+rVV10": -2.325, "RPBE": -1.524}, {"member": "Co(0001)", "RPBE": -1.34, "r²SCAN+rVV10": -2.149}, {"member": "fcc Co(111)", "RPBE": -1.406, "r²SCAN+rVV10": -2.203}, {"member": "Ni(111)", "RPBE": -1.641, "r²SCAN+rVV10": -2.531}, {"member": "Cu(111)", "r²SCAN+rVV10": -2.08, "PBEsol": -1.971}, {"member": "Zn(0001)", "r²SCAN+rVV10": -1.428, "PBEsol": -1.33, "RPBE": -0.58}, {"member": "Zr(0001)", "note": "Its own record lists a doubt.", "PBEsol": -2.254, "r²SCAN+rVV10": -2.354, "RPBE": -1.543}, {"member": "Ru(0001)", "note": "Its own record lists a doubt.", "PBEsol": -2.765, "r²SCAN+rVV10": -2.876, "RPBE": -1.858}, {"member": "Rh(111)", "note": "Its own record lists a doubt.", "PBEsol": -2.916, "r²SCAN+rVV10": -3.045, "RPBE": -1.962}, {"member": "Pd(111)", "note": "Its own record lists a doubt.", "PBEsol": -2.98, "r²SCAN+rVV10": -3.053, "RPBE": -1.996}, {"member": "Ag(111)", "note": "Its own record lists a doubt.", "r²SCAN+rVV10": -1.679, "PBEsol": -1.649, "RPBE": -0.746}, {"member": "Hf(0001)", "note": "Its own record lists a doubt.", "PBEsol": -2.252, "r²SCAN+rVV10": -2.446, "RPBE": -1.54}, {"member": "Re(0001)", "r²SCAN+rVV10": -2.588, "PBEsol": -2.483, "RPBE": -1.598}, {"member": "Os(0001)", "r²SCAN+rVV10": -3.022, "PBEsol": -2.866, "RPBE": -1.95}, {"member": "Ir(111)", "r²SCAN+rVV10": -3.264, "PBEsol": -3.072, "RPBE": -2.123}, {"member": "Au(111)", "r²SCAN+rVV10": -2.191, "PBEsol": -2.082, "RPBE": -1.171}]}]}